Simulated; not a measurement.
{"film": "amorphous In–Ga oxide (In:Ga = 3:1)", "defect": "two H in an oxygen vacancy", "series": "Pairs of H in oxygen vacancies in amorphous In–Ga oxide (In:Ga = 3:1), from site to site", "method": "Plane-wave PAW DFT in our DFT code, at the one k-point (¼, ¼, ¼) and at the film's own fixed lattice. r²SCAN found the structures, with the middle of a smooth cutoff at 330 eV in the searches and then at 540 eV. HSE06, DD-PBE0 and HISS are single points at those structures, at 510 eV. DD-PBE0 has 1/ε∞ = 0.255 of exact exchange, by the film's calculated ε∞, and HISS is a double range-separated hybrid. An even number of electrons was relaxed without spin, and then tested for a lower magnetic state in r²SCAN, but in the hybrids only at saddles with a narrow gap. \"HSE06, relaxed\" is no single point, but has each structure converged again in HSE06. At each charge DFT relaxed starting structures about the site, and for a full shell that stayed there a learned potential proposed more. The lowest form at the site was taken, which needn't be the lowest in the cell. Where hops were searched, it then settled, step by step, into any lower minimum that it reaches with its electrons kept, either over less than 0.2 eV or, if that minimum is no hop away, by a way no higher than its lowest hop. Values are for the settled form unless they say otherwise. At charge 0 only forms with both H on metals were searched, and others may lie lower. At +2, which was searched less widely, the pair is H₂, or one H on metal with a hydroxyl near it. A formation energy has the Fermi level at the conduction edge, counts O from ½O₂ and H from ½H₂ at rest, and has Kumagai and Oba's correction for a charge's images. A level (q/q′) is the Fermi level at which those charges tie. Levels are counted from the same method's conduction edge in the perfect cell, with its atoms at rest, so a negative one is in the gap and a positive one in the band. That edge is at Γ, from a 2×2×2 mesh. Electrons that spread over more than a quarter of the atoms are the band's, and give no value. Atoms' shares and charges, lengths and harmonic wavenumbers are r²SCAN's. A free energy adds the ideal gas and three modes for each atom that comes or goes, and no other change in the film's vibrations or edges. To see whether the glass itself had relaxed, each full shell's form was undone, with any missing O put back in the best of up to 25 holes. A form one hop away wasn't, and may include such a gain. It's the end of one of the lowest few hops, and others may end lower. In, Ga and Zn count as bonded to O within 2.65, 2.35 and 2.5 Å, and to H within 2.45, 2.2 and 2.25. A bond to O is broken or made if it passes that by 0.15 Å on both sides. Coordinates are in Å from the O, the vacant site, the H or the middle of two H.", "film's_making": "The film is modelled by 8 cubic, periodic and stoichiometric cells of 180 atoms, with no surface and no hydrogen of their own. A learned potential cooled each from a melt, at 10 K/ps from 1,900 to 700 K, at no pressure. r²SCAN relaxed the cells to zero pressure, though a cube keeps a shear stress of about 1 GPa, and aged them: it put a vacancy (neutral, and +2) or a proton at each O, or a hydride beside each metal atom, relaxed, undid that and relaxed again, and kept any form that was over 0.04 eV lower with no O–O or metal–metal bond. A wider search can still find lower ones. A sputtered or ALD film isn't made so, and its structure may differ.", "known_errors": "At 34 sites r²SCAN's search was repeated with twice the effort and another seed. Of their 60 forms, 49 kept their energy within 0.05 eV. Seven came out lower, by up to 0.4 eV (about 30% of r²SCAN's gap), and four higher, by up to 0.75. Forms in five compositions were relaxed again in cells eight times as large, in r²SCAN at the lower cutoff and with no new search. Some bare vacancies then gave their electrons to the band, and fell by 0.4 to 1.5 eV (30% of r²SCAN's gap or more), so the small cell can hold forms that a film wouldn't. They were all three neutral ones whose filled level lay within 0.3 eV of the conduction edge, three of 13 from there to 0.7, and seven of nine at +1 within 0.6, but none of 13 deeper forms. With electrons kept at the defect, 39 levels moved by 0.05 eV (root mean square; 4% of that gap), and 81 formation energies by 0.06, but 20 others, in which more than five atoms move over 0.5 Å, by 0.18 (15%). At the same structures, 16 r²SCAN levels differed in VASP by 0.04 eV, and 40 formation energies by 0.07 (root mean squares; 3 and 5% of the gap). From each method's conduction edge, 29 levels lay on average 0.57 eV higher in r²SCAN than in the RPA with G₀W₀'s edge, and 0.40 higher in HSE06 (19 and 14% of G₀W₀'s gap). DD-PBE0's and HISS's differed from the RPA's by 2 and 5% of it (root mean squares), though their gaps are 17% wider.", "lab_check": "We found no measured thermodynamic level or formation energy of this defect in an amorphous film, so those and their trends with composition are unchecked. HSE06's gap of amorphous InGaZnO₄ is 21% under measured ones, and DD-PBE0's and HISS's are 8 to 9% over.", "cell": {"atoms": "In54 Ga18 O108", "side_Å": 13.27, "film's_density_g/cm³": 6.51}, "site": "cell 1, site 102 (In2Ga2), an O that was chosen at random, apart from its cell's others", "that_O_in_the_perfect_film": {"its_metals_(and_how_many_O_each_has)": "Ga at 1.89 Å (4 O), Ga at 1.98 Å (5 O), In at 2.15 Å (6 O), In at 2.45 Å (6 O)", "Bader_charge_e": -1.32, "electron's_potential_energy_over_the_mean_at_O_eV": -0.24, "atoms_within_3.5_Å_xyz": "O 0.00 0.00 0.00; Ga 0.84 -0.52 1.62; Ga -0.37 -1.21 -1.52; In -2.02 0.69 0.26; In 0.52 1.85 -1.53; O -0.07 0.21 -2.73; O -2.30 -0.83 -1.26; O 1.59 2.27 0.31; O 2.65 -0.49 1.17; O -1.32 2.56 -0.74; O -0.58 -2.86 -0.58; O -0.06 -1.96 2.24; O 2.02 -2.00 -1.42; O 0.95 0.64 3.05; O -1.97 1.84 1.97; O -2.86 -0.96 1.55; Ga 3.11 1.26 0.62"}, "cell's_gap_eV": {"r²SCAN": 1.26, "HSE06": 2.26, "DD-PBE0": 3.0, "HISS": 3.22, "HSE06, relaxed": 2.33}, "calculated_static_permittivity_in_the_correction": 15.0, "charges": [{"charge": "+2", "starting_structures": "31, of which 2 went to another place or bonding", "hydrogen_is": "one H on metal and a hydroxyl", "hydrogen": [{"nearest_O_Å": 2.739, "its_metals": "Ga at 1.60 Å (3 O), In at 2.05 Å (5 O)", "other_H_Å": 3.558, "Bader_charge_e": -0.46}, {"nearest_O_Å": 0.97, "next_O_Å": 2.37, "between_those_O_Å": 2.86, "nearest_O's_metals": "Ga at 1.92 Å (3 O), In at 2.32 Å (6 O), In at 2.34 Å (6 O)", "other_H_Å": 3.558, "Bader_charge_e": 0.59}], "from_the_chosen_site_Å": 2.21, "film's_change": {"furthest_move": "In by 0.49 Å", "bonds_made": "1 In–O"}, "atoms_within_3.5_Å_xyz": "Ga 0.71 0.70 -0.20; O -0.11 -0.88 0.52; H -0.32 1.10 -1.36; H 0.32 -1.10 1.36; O 0.80 1.69 1.31; O 2.45 0.64 -0.74; In -2.29 -0.97 1.27; O -0.69 -1.54 -2.33; In -0.13 -2.84 -0.76; O -3.00 0.16 -0.35; O 1.91 -2.52 -0.54; In -2.22 1.83 -1.62; O -2.12 0.81 2.50; In -1.06 2.59 1.90; O -2.25 -2.64 -0.21", "H's_wavenumbers_cm⁻¹": [3688, 1786, 916, 764, 685, 669], "formation_energy_eV": {"r²SCAN": 2.27, "HSE06": 2.44, "DD-PBE0": 3.08, "HISS": 3.45, "HSE06, relaxed": 2.5}, "of_which_the_images'_correction_in_r²SCAN_eV": 0.37, "to_add_for_a_free_energy_eV": {"for its O, against 0.2 bar of O₂": {"100 °C": -0.4}, "for its H, against 0.05 bar of H₂": {"100 °C": 0.76}, "note": "Those two gases can't be in equilibrium together. In H₂, water sets a far lower potential for O, which wasn't calculated."}}, {"charge": "+1", "starting_structures": "2, of which 2 gave electrons to the conduction band", "no_form": "r²SCAN found none here, and the hybrids weren't tried."}, {"charge": "0", "starting_structures": "39", "hydrogen_is": "two H on metals", "hydrogen": [{"nearest_O_Å": 2.506, "its_metals": "Ga at 1.62 Å (3 O), In at 1.95 Å (5 O)", "other_H_Å": 2.1, "Bader_charge_e": -0.48}, {"nearest_O_Å": 2.391, "its_metals": "Ga at 1.66 Å (4 O), In at 2.07 Å (5 O)", "other_H_Å": 2.1, "Bader_charge_e": -0.47}], "from_the_chosen_site_Å": 0.29, "film's_change": {"furthest_move": "O by 0.52 Å", "move_over_0.5_Å": "1 O"}, "H's_wavenumbers_cm⁻¹": [1847, 1563, 1038, 778, 707, 589], "formation_energy_eV": {"r²SCAN": 4.48, "HSE06": 4.37, "DD-PBE0": 4.37, "HISS": 4.62, "HSE06, relaxed": 4.38}, "to_add_for_a_free_energy_eV": {"for its O, against 0.2 bar of O₂": {"100 °C": -0.4}, "for its H, against 0.05 bar of H₂": {"100 °C": 0.63, "250 °C": 0.88}, "note": "Those two gases can't be in equilibrium together. In H₂, water sets a far lower potential for O, which wasn't calculated."}}], "level_(+2/0)_from_the_conduction_edge_eV": {"r²SCAN": 1.11, "HSE06": 0.97, "DD-PBE0": 0.64, "HISS": 0.59, "HSE06, relaxed": 0.94}, "stable_charge_at_the_conduction_edge,_before_any_hop": {"r²SCAN": "+2", "HSE06": "+2", "DD-PBE0": "+2", "HISS": "+2", "HSE06, relaxed": "+2"}, "those_methods_agree_on_it": true, "formation_energy_of_this_site's_vacancy_with_no_H,_before_any_settling_elsewhere,_by_charge_eV": {"+2": {"r²SCAN": 2.27, "HSE06": 2.32, "DD-PBE0": 2.99, "HISS": 3.45, "HSE06, relaxed": 2.37}, "0": {"r²SCAN": 4.15, "HSE06": 3.97, "DD-PBE0": 4.0, "HISS": 4.45, "HSE06, relaxed": 3.96}}, "energy_of_filling_it_from_H₂,_for_each_H,_with_electrons_at_the_conduction_edge_eV": {"from charge 0 to 0": {"r²SCAN": 0.17, "HSE06": 0.2, "DD-PBE0": 0.19, "HISS": 0.09, "HSE06, relaxed": 0.21}, "from charge +2 to 0": {"r²SCAN": 1.11, "HSE06": 1.02, "DD-PBE0": 0.69, "HISS": 0.58, "HSE06, relaxed": 1.0}}, "note_on_the_runs": "A run of rough relaxations has up to four, with the time of all and the steps of the longest.", "run_times": ["rough r²SCAN relaxations of a search, in our DFT code, 22 runs (180 to 181 atoms): 95 to 661 s each on 8 vCPUs (AMD EPYC, Intel Xeon).", "relaxations with a learned potential, and not DFT, 2 runs (181 atoms): 7 to 8 s each on one shared H100.", "r²SCAN relaxation and single point, in our DFT code, 2 runs (181 atoms): 324 to 327 s each on 8 vCPUs (AMD EPYC).", "single points in HSE06, DD-PBE0, HISS, with the search for lower states, in our DFT code, 3 runs (180 to 181 atoms): 38 to 48 s each on one H200.", "HSE06 relaxation and single point, in our DFT code, 3 runs (180 to 181 atoms): 23 to 31 s each on one H200.", "r²SCAN force constants by finite differences, in our DFT code, 3 runs (180 to 181 atoms): 294 to 708 s each on 8 vCPUs (AMD EPYC).", "the molecule O₂ in each method, in our DFT code (2 atoms): 43 s on one H200.", "the molecule H₂ in each method, in our DFT code (2 atoms): 44 s on one H200.", "rough r²SCAN relaxations of a search, in our DFT code (180 atoms): 10 s on one H200.", "r²SCAN relaxation and single point, in our DFT code (180 atoms): 19 s on one H200.", "single points in r²SCAN, HSE06, DD-PBE0, HISS, with the search for lower states, in our DFT code (180 atoms): 139 s on one H200.", "single points in HSE06, with the search for lower states, in our DFT code (180 atoms): 42 s on one H200."]}